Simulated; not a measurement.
{"formula": "Co2FeGa", "space_group": "Fm-3m", "property": "relaxed structure and ground state", "method": {"name": "vdW-DF2", "program": "VASP 6.6.1", "in_general": "The crystal is relaxed with density functional theory in VASP, a plane-wave PAW code, using vdW-DF2, a nonlocal van der Waals functional, with spin. DFT starts from a learned potential's guess (PET-MAD or PET-OMat) where that lies near the starting structure, and from the starting structure too where the guess goes far. A few collinear magnetic orders are tried wherever a moment survives, and the relaxation keeps the starting symmetry unless such an order lowers it. All this is at 0 K, for perfectly ordered crystals, without zero-point energy, spin–orbit coupling or a Hubbard U. VASP gives the energies, forces and stresses, and our own optimiser moves the atoms and the cell, with the stress corrected for the finite cutoff.", "caveats": ["This functional's exchange is a GGA's, which makes a magnetic insulator's gap far too narrow, or closes it. In our test rev-vdW-DF2 gave NiCl₂ 1.0 eV, where HSE06 gave 4.2."]}, "notes": ["This functional's exchange is a GGA's, which makes a magnetic insulator's gap far too narrow, or closes it. In our test rev-vdW-DF2 gave NiCl₂ 1.0 eV, where HSE06 gave 4.2."], "structure": {"cell": {"a": 5.857}, "sites": [["Co", "8c", 0.25, 0.25, 0.25], ["Fe", "4a", 0, 0, 0], ["Ga", "4b", 0.5, 0.5, 0.5]], "relaxed_in": "vdW-DF2", "starting_structure": "a measured one from the Crystallography Open Database", "before_relaxation": {"space_group": "Fm-3m", "cell": {"a": 5.737}, "sites": [["Co", "8c", 0.25, 0.25, 0.25], ["Fe", "4a", 0, 0, 0], ["Ga", "4b", 0.5, 0.5, 0.5]]}}, "values": {"volume_Å3_per_atom": 12.55, "density_g_per_cm3": 8.05, "formation_energy_eV_per_atom": -0.105, "band_gap_eV": 0.0, "magnetic_order": "ferromagnetic", "net_spin_moment_μB_per_formula_unit": 5.02, "largest_atomic_spin_moment_μB": 2.77}, "measured": ["Measured at an unlisted temperature: a = 5.737 Å (Buschow et al., Journal of Magnetism and Magnetic Materials 38, 1, 1983; COD 1524168). The relaxed volume is 6.4% larger."], "notes_on_the_results": {"notes": ["Relaxed Co₂FeGa: space group Fm-3m, 4 atoms in the primitive cell, 12.55 Å³ per atom, 8.05 g/cm³", "Neighbours: Co has 4 Fe at 2.54 Å, 4 Ga at 2.54 Å and 6 Co at 2.93 Å. Fe has 8 Co at 2.54 Å and 6 Ga at 2.93 Å. Ga has 8 Co at 2.54 Å and 6 Fe at 2.93 Å.", "Formation energy: −0.105 eV per atom, from ferromagnetic hcp Co (space group P6_3/mmc), ferromagnetic bcc Fe (space group Im-3m) and α-Ga (space group Cmce).", "Magnetism: ferromagnetic, with a net moment of 5.02 μB per formula unit (μ₀M = 1.164 T). The moments within atomic spheres, whose radii are about 0.4 of each atom's shortest bond and so grow with it, are Co 1.24, Fe 2.77, Ga −0.04 μB.", "This is the lowest state found from nine collinear starts. On the structure relaxed from parallel spins, rougher runs with fewer k-points give the states these energies in meV per Co or Fe atom, by the share of pairs that are opposed: parallel, 0; 1/4 of Co–Fe at 2.54 Å and 1/3 of Co–Co at 2.93 Å, +113; 1/4 of Co–Fe at 2.54 Å and half of Co–Co at 2.93 Å, +130. With each relaxed and with the full k-points, the best other state of short period lies 126 meV per Co or Fe atom higher. An order that turns over less often, as with two layers up and two down, or unevenly, as with one spin in four, lies closer to parallel spins, at +113 meV per Co or Fe atom in the rougher runs, but isn't counted as the best other state. The list leaves out further states, from +159 up.", "Band gap (vdW-DF2): none, so it is a metal. Its electrons could fill whole bands, but these overlap the next by at least 1.52 eV. The density of states at the Fermi level, averaged over about 0.1 eV, is 0.26 per eV per atom. Its spin polarisation is 72%, in favour of the majority spin. It is on the verge of being a half-metal, and isn't counted as one: the minority spin has a gap of 0.15 eV, with the Fermi level within 0.05 eV of its lower edge."]}, "run_times": {"this_calculation": ["VASP, vdW-DF2 single point, 11 runs: from 23 s (4 atoms, 5×5×5 k-mesh, spin-polarised, light settings) to 4.4 min (8 atoms, 500 k-points, spin-polarised) on 16 vCPUs, summing to 25 min.", "VASP, vdW-DF2 single point (16 atoms, 128 k-points, spin-polarised, light settings): 4.2 min on 32 vCPUs (AMD EPYC).", "The learned potential PET-OMat, finite-difference Hessian to precondition DFT's relaxation, 4 runs: from 9 s to 11 s (both of those: 4 atoms) on 4 vCPUs (AMD EPYC), summing to 40 s.", "VASP, vdW-DF2 relaxation, 4 runs (spin-polarised, 3 steps): from 87 s (4 atoms, 7×7×7 k-mesh) to 5.6 min (8 atoms, 196 k-points) on 16 vCPUs (AMD EPYC), summing to 15 min.", "VASP, vdW-DF2 single point with band energies (4 atoms, 13×13×13 k-mesh, bands at 108 k-points, spin-polarised): 2.2 min on 16 vCPUs (AMD EPYC).", "Together these used 14 vCPU-hours."]}}